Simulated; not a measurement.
{"formula": "Tl2HgSnS4", "space_group": "I-42m", "property": "relaxed structure and formation energy", "method": {"name": "r²SCAN+rVV10", "program": "our DFT code"}, "notes": ["A learned potential took the relaxation's first steps, and DFT finished it. No distortion of lower symmetry was looked for, except any that an order of spins or orbitals brings, so the crystal may be unstable against one.", "The values with spin–orbit coupling rest on a further run, with no atom moved. All the others leave it out. In our tests on six compounds, our DFT code and VASP differed by 0.01 eV per atom on average in the coupling's effect on the formation energy.", "The hull is built from a list of measured and predicted phases of these elements, in the same method. Most of those were relaxed by a learned potential and then loosely by DFT, which in a few left the potential's cell as it was.", "Without spin–orbit coupling, which lowers free atoms of Tl, Pb, Bi and Po, the cohesive energy is too high.", "Our list of phases has no other structure of this formula, so none was compared.", "The gap in r²SCAN+rVV10 is typically 20 to 30% too narrow, by our tests.", "With spin–orbit coupling a gap in r²SCAN+rVV10 is usually too narrow, so it needn't be nearer the real one than the gap without."], "structure": {"cell": {"a": 7.768, "c": 6.754}, "sites": [["Tl", "4c", 0, 0.5, 0], ["Hg", "2a", 0, 0, 0], ["Sn", "2b", 0, 0, 0.5], ["S", "8i", 0.1694, 0.1694, 0.2716]], "relaxed_in": "r²SCAN+rVV10", "before_relaxation": {"source": "a calculated one, made by putting other elements into a structure from the Materials Project or the Crystallography Open Database and relaxing it with the learned potential PET-OMat", "space_group": "I-42m", "cell": {"a": 7.979, "c": 6.869}, "sites": [["Tl", "4c", 0, 0.5, 0], ["Hg", "2a", 0, 0, 0], ["Sn", "2b", 0, 0, 0.5], ["S", "8i", 0.1656, 0.1656, 0.272]]}}, "values": {"formation_energy_eV_per_atom": -0.435, "energy_above_hull_meV_per_atom": 15, "cohesive_energy_eV_per_atom": 3.09, "band_gap_eV": 1.22, "gap_is_direct": true, "least_direct_gap_eV": 1.22, "density_g_per_cm3": 6.98, "volume_Å3_per_atom": 25.47, "magnetic_order": "none", "formation_energy_with_spin_orbit_eV_per_atom": -0.396, "band_gap_with_spin_orbit_eV": 0.99, "least_direct_gap_with_spin_orbit_eV": 0.99, "dimensions_of_bonding": 3, "is_polar": false, "nearest_neighbours_Å": {"Sn–S": 2.42, "Hg–S": 2.61, "Tl–S": 3.27}, "neighbours": {"Tl": "8 S (4 at 3.27 and 4 at 3.42 Å) and 2 Tl at 3.38 Å", "Hg": "4 S at 2.61 Å [HgS₄ tetrahedron, angles 91 to 120°]", "Sn": "4 S at 2.42 Å [SnS₄ tetrahedron, angles 101 to 114°]", "S": "1 Sn at 2.42 Å, 1 Hg at 2.61 Å (Sn–S–Hg 84°) and 4 Tl (2 at 3.27 and 2 at 3.42 Å)"}, "shortest_distances_of_other_pairs_Å": {"Hg–Sn": 3.38, "Tl–Hg": 3.88, "Tl–Sn": 3.88}, "lowest_mixture_of_other_formulas": [{"formula": "Tl2SnS3", "space_group": "Pnma", "share_of_atoms": 0.75, "formation_energy_eV_per_atom": -0.519, "structure_is_from": "our own calculations"}, {"formula": "HgS", "space_group": "P3_221", "share_of_atoms": 0.25, "formation_energy_eV_per_atom": -0.242, "structure_is_from": "the Materials Project"}], "energy_above_that_mixture_meV_per_atom": 15}, "measured": ["Measured: density 6.876 g/cm³ (tetragonal, calculated from X-ray cell)."], "notes_on_the_results": {"notes": ["Through its 8 S, Tl shares faces with 2 Tl, edges with 4 Tl, 2 Hg and 2 Sn, and corners with 8 Tl, 4 Hg and 4 Sn. Through its 4 S, Hg shares edges with 4 Tl and 2 Sn, and corners with 8 Tl. Through its 4 S, Sn shares edges with 4 Tl and 2 Hg, and corners with 8 Tl.", "The formation energy is relative to hcp Tl, solid Hg, grey Sn and orthorhombic S₈.", "The Tl₂SnS₃ in the mixture lies 18 meV per atom below a measured form, which is in space group C2/m (COD 1540278).", "No moments survive from a start with parallel spins.", "The band gap is direct, at the zone-boundary point k = (1, 0, 0). Here k is in the reciprocal axes of the conventional cell."], "on_the_method": {"known_error": "On compounds with a large volume per atom in our tests, it missed measured formation enthalpies by 0.06 eV per atom and volumes by 1.7% on average. Its competing phases and elements may have used any of our builds. Put on one zero, their energies agreed within 0.13 meV per atom in nine of ten, but about one magnetic run in fifty ended in another state."}}, "run_times": {"relaxation_and_ground_state": ["Our DFT code, r²SCAN+rVV10 single point, 2 runs (8 atoms): 6 s (45 k-points, spin-polarised) and 11 s (3×3×3 k-mesh) on 4 vCPUs.", "Our DFT code, r²SCAN+rVV10 relaxation, 2 runs (8 atoms): 18 s (45 k-points, 6 steps) and 19 s (192 k-points, 4 steps) on 4 vCPUs (Intel Xeon).", "Our DFT code, r²SCAN+rVV10 single point with band energies, 2 runs (8 atoms, 45 k-points): 8 s (bands at 10 k-points) and 13 s (bands at 36 k-points) on 4 vCPUs.", "Our DFT code, r²SCAN+rVV10+SOC single point with band energies (8 atoms, 3×3×3 k-mesh, bands at 9 k-points): 26 s on 4 vCPUs (Intel Xeon Platinum 8223CL).", "Our DFT code, r²SCAN+rVV10+SOC single point with band energies (8 atoms, 3×3×3 k-mesh, with a search for the band edges over many further k-points): 27 s on 16 vCPUs (Intel Xeon).", "Together these used 14 vCPU-minutes."]}}